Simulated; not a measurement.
{"formula": "C4H8Cl3MnN", "space_group": "Cmc2_1", "property": "band gap", "method": {"name": "HSE06, without phonons or spin–orbit coupling", "program": "dft", "known_error": "We have no test on such salts of divalent manganese, and in our tests on ten ionic halides without moments, to which it gave 4 to 6 eV, HSE06 was 1.1 to 2.6 eV narrower than the measured band gap."}, "notes": ["Excitations within a partly filled d shell can absorb light far below this gap.", "Coordinates of k are in the reciprocal axes of the conventional cell.", "The remaining notes are on the crystal's structure and ground state.", "r²SCAN+rVV10 can choose the wrong magnetic order, or give one to a crystal that really has none."], "structure": {"cell": {"a": 7.175, "b": 17.257, "c": 6.404}, "sites": [["N", "4a", 0, 0.1222, -0.0084], ["H", "4a", 0, 0.2449, 0.4052], ["H", "4a", 0, 0.3175, 0.0511], ["H", "8b", 0.1232, 0.1039, 0.2892], ["H", "8b", 0.1139, 0.0912, 0.9432], ["H", "8b", 0.1237, 0.2065, 0.7907], ["Mn", "4a", 0, 0.4981, 0.8763], ["C", "4a", 0, 0.1321, 0.2258], ["C", "4a", 0, 0.2015, 0.8894], ["C", "4a", 0, 0.2178, 0.2527], ["C", "4a", 0, 0.2553, 0.0715], ["Cl", "4a", 0, 0.3841, 0.6212], ["Cl", "8b", 0.2398, 0.4479, 0.1317]], "relaxed_in": "r²SCAN+rVV10", "starting_structure": "a measured one from the Crystallography Open Database"}, "values": {"band_gap_eV": 5.36, "gap_type": "direct", "valence_top_at": "zone-boundary point k = (0, 1, 0)", "conduction_bottom_at": "zone-boundary point k = (0, 1, 0)", "least_direct_gap_eV": 5.36}, "ground_state": {"method": "r²SCAN+rVV10", "program": "dft", "energy_above_hull_meV_per_atom": 133, "band_gap_eV": 3.54, "magnetic_order": "antiferromagnetic"}, "run_times": {"this_property": ["HSE06 single point with band energies (34 atoms, 3×3×3 k-mesh, bands at 6 k-points, spin-polarised): 95 s on 16 vCPUs (AMD EPYC)."]}}